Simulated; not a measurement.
{"material": "amorphous Mg₀.₆Zr₀.₄O₁.₄ on 4H-SiC", "family": "amorphous insulators on GaN and silicon carbide", "design": {"channel": "4H-SiC", "host": "Mg", "guest": "Zr", "share": 0.4, "nitrogen": 0}, "what": "one cell of amorphous Mg₀.₆Zr₀.₄O₁.₄", "formula": "Mg28Zr19O66", "method": "Quenched from the melt with the learned potential PET-MAD, which also gave the vibrations, and relaxed with its cell in r²SCAN (our DFT code). The gap with vibrations is from one snapshot, so its difference from the gap at rest is noisy. A gap is at Γ. It passes over one filled level for every 20 anions, and up to as many empty ones that are spread over fewer than ten atoms. The optical permittivity is from r²SCAN in VASP.", "check_against_measurements": {"summary": "Barriers for holes were compared with 18 photoemission values from three groups, mostly of simple oxides on GaN. A change of insulator within one group's values was 0.63 eV off, against 1.03 eV for predicting no change, but among the metal oxides alone it was hardly better than predicting no change. Barriers for electrons failed the same check (1.6 eV off, no better than no change), and oxynitrides, the interface's own dipole and the other properties are unchecked.", "properties": {"barrier for holes": {"bar": "missed, with an error in a change of 0.63 eV, where 0.5 was allowed and predicting no change gives 1.03", "least_change_taken_as_resolved": "0.65 eV"}}, "failed": {"barrier for electrons": "an error in a change of 1.63 eV, against a bar of 0.50 and 1.60 for predicting no change"}}, "known_limit": "Against 12 measured cases on GaN and SiC, ten of this method's conduction edges were within about 0.8 eV, as often high as low. MgO's was about 3 eV too low, and that of an oxide of Al and Ti 1.5 eV too high. So a change in the barrier for electrons between insulators was no better than predicting none.", "caveats": ["By our own rule, a cell is partly crystallised if its cations' strongest Bragg peak is over half a perfect crystal's. Glassy ones have 0.15 to 0.4 of it, and some lie between.", "The hybrid's gaps of these glasses can miss those of real films by about 2 eV either way. Silica's is 9.9 eV against a measured 8.9 (Afanas'ev and Stesmans, 2000), and MgO's barriers on GaN are 2.3 eV for holes and 0.1 for electrons, against a measured 1.2 and 2.8 (Supardan and colleagues, 2019)."], "quench_ps": 14.4, "partly_crystallised": false, "density_g_cm3": 3.899, "optical_permittivity_zz": 3.412, "gap_ev": {"r2scan": 4.108, "hse06": 5.12, "dielectric_dependent_pbe0": 6.25, "dielectric_dependent_pbe0_with_vibrations": 6.049}, "cations": {"Mg": {"anions_around": 4.821, "median_bond_angstrom": 2.034}, "Zr": {"anions_around": 5.737, "median_bond_angstrom": 2.086}}, "largest_force_left_ev_angstrom": 0.032, "structure_from_learned_potential": {"lattice_angstrom": [[11.398, 0.0, 0.0], [0.0, 11.398, 0.0], [0.0, 0.0, 11.398]], "sites_fractional": [["O", 0.9549, 0.7654, 0.5974], ["O", 0.6511, 0.4018, 0.0178], ["O", 0.5289, 0.2738, 0.7241], ["Mg", 0.2318, 0.2313, 0.206], ["O", 0.7846, 0.068, 0.5354], ["Zr", 0.5857, 0.1344, 0.8013], ["Mg", 0.8145, 0.6469, 0.1103], ["O", 0.2938, 0.3597, 0.3048], ["Zr", 0.4804, 0.0568, 0.2713], ["Zr", 0.0231, 0.1445, 0.0424], ["Zr", 0.1771, 0.6509, 0.0989], ["O", 0.4463, 0.2095, 0.187], ["O", 0.0428, 0.2253, 0.2149], ["O", 0.7427, 0.7161, 0.7067], ["O", 0.4591, 0.4958, 0.6214], ["Zr", 0.9185, 0.9527, 0.5205], ["Mg", 0.5456, 0.8866, 0.8241], ["Zr", 0.2279, 0.0889, 0.4771], ["O", 0.4426, 0.0403, 0.8437], ["Zr", 0.9789, 0.8659, 0.0603], ["O", 0.1641, 0.481, 0.5492], ["Mg", 0.9616, 0.5117, 0.9591], ["Mg", 0.9864, 0.5804, 0.268], ["Mg", 0.3965, 0.2833, 0.4233], ["O", 0.9245, 0.9351, 0.3422], ["O", 0.7976, 0.2921, 0.3415], ["O", 0.4781, 0.8116, 0.9807], ["O", 0.8526, 0.6653, 0.341], ["Mg", 0.6151, 0.3731, 0.6196], ["O", 0.6154, 0.0666, 0.3857], ["O", 0.6353, 0.6509, 0.0455], ["O", 0.8477, 0.4138, 0.8752], ["Mg", 0.2511, 0.39, 0.97], ["O", 0.2245, 0.9433, 0.5743], ["O", 0.3992, 0.1126, 0.4273], ["O", 0.6403, 0.6124, 0.5083], ["Zr", 0.3184, 0.8278, 0.6704], ["O", 0.1021, 0.0776, 0.9018], ["Mg", 0.4274, 0.4082, 0.7729], ["O", 0.4758, 0.7702, 0.7195], ["O", 0.6064, 0.9922, 0.6878], ["Mg", 0.1169, 0.0118, 0.7402], ["O", 0.2461, 0.9035, 0.8073], ["O", 0.509, 0.5397, 0.8667], ["O", 0.0228, 0.5954, 0.7775], ["Zr", 0.8021, 0.6665, 0.5134], ["Mg", 0.1914, 0.589, 0.8223], ["Mg", 0.306, 0.8572, 0.9622], ["Mg", 0.7946, 0.8277, 0.3019], ["O", 0.9903, 0.3054, 0.6631], ["O", 0.1635, 0.5669, 0.2547], ["O", 0.949, 0.0115, 0.6958], ["Zr", 0.4534, 0.7609, 0.3259], ["O", 0.3916, 0.2805, 0.9187], ["Mg", 0.5275, 0.5045, 0.4562], ["Mg", 0.7665, 0.2806, 0.9366], ["O", 0.3098, 0.0183, 0.0398], ["O", 0.6115, 0.0022, 0.1529], ["Zr", 0.1612, 0.3214, 0.6627], ["Zr", 0.6234, 0.9521, 0.5206], ["O", 0.6842, 0.9337, 0.926], ["O", 0.2909, 0.6718, 0.9407], ["Zr", 0.6961, 0.5267, 0.8998], ["O", 0.1308, 0.5154, 0.9884], ["Mg", 0.3342, 0.5152, 0.2492], ["Mg", 0.0283, 0.0681, 0.3048], ["O", 0.8078, 0.8211, 0.1257], ["O", 0.9566, 0.8502, 0.8838], ["O", 0.2175, 0.1623, 0.7228], ["O", 0.8912, 0.4915, 0.1329], ["O", 0.3657, 0.6729, 0.1717], ["Zr", 0.9008, 0.3358, 0.2161], ["O", 0.1919, 0.2411, 0.0334], ["Mg", 0.2293, 0.9572, 0.1762], ["O", 0.9921, 0.4248, 0.3503], ["Zr", 0.2865, 0.1198, 0.9046], ["O", 0.06, 0.0041, 0.145], ["O", 0.9992, 0.6923, 0.1224], ["Zr", 0.5024, 0.3084, 0.051], ["O", 0.8383, 0.6374, 0.9316], ["O", 0.4781, 0.8504, 0.4789], ["O", 0.6867, 0.4884, 0.7292], ["Zr", 0.9003, 0.7236, 0.7788], ["Mg", 0.3149, 0.5621, 0.5589], ["O", 0.2321, 0.2673, 0.5068], ["O", 0.3808, 0.9077, 0.2569], ["Mg", 0.8494, 0.9955, 0.8439], ["O", 0.8872, 0.022, 0.0113], ["Mg", 0.8538, 0.4204, 0.7027], ["O", 0.2095, 0.08, 0.2997], ["O", 0.7732, 0.1546, 0.8099], ["O", 0.3912, 0.4587, 0.0792], ["O", 0.0441, 0.0809, 0.4783], ["O", 0.2311, 0.6771, 0.6594], ["Mg", 0.8855, 0.378, 0.4755], ["Mg", 0.156, 0.4145, 0.3904], ["Mg", 0.7287, 0.0753, 0.05], ["Mg", 0.8643, 0.1715, 0.6592], ["O", 0.9, 0.528, 0.5686], ["Mg", 0.5776, 0.6293, 0.6772], ["O", 0.756, 0.8453, 0.4779], ["O", 0.2492, 0.4238, 0.7886], ["Zr", 0.4523, 0.6287, 0.0088], ["O", 0.3967, 0.5963, 0.397], ["O", 0.6087, 0.7828, 0.2588], ["O", 0.5556, 0.3374, 0.4551], ["Zr", 0.6309, 0.8436, 0.0743], ["Mg", 0.6931, 0.2142, 0.4478], ["O", 0.8607, 0.2331, 0.0689], ["O", 0.7711, 0.3062, 0.5857], ["Mg", 0.0592, 0.6092, 0.6044], ["O", 0.6169, 0.1853, 0.977], ["O", 0.1697, 0.8267, 0.0729]]}, "structure_after_r2scan": {"lattice_angstrom": [[11.144, 0.009, 0.054], [0.009, 11.648, 0.013], [0.054, 0.013, 11.384]], "sites_fractional": [["O", 0.9524, 0.7648, 0.6019], ["O", 0.6508, 0.4055, 0.0107], ["O", 0.5286, 0.2702, 0.7201], ["Mg", 0.2374, 0.2318, 0.2075], ["O", 0.7814, 0.0676, 0.5332], ["Zr", 0.5879, 0.1359, 0.7993], ["Mg", 0.8146, 0.6505, 0.1078], ["O", 0.2918, 0.3623, 0.3062], ["Zr", 0.4684, 0.0544, 0.2701], ["Zr", 0.0289, 0.1446, 0.0451], ["Zr", 0.1741, 0.655, 0.0982], ["O", 0.4415, 0.2093, 0.1907], ["O", 0.0454, 0.222, 0.22], ["O", 0.7414, 0.7005, 0.7183], ["O", 0.4572, 0.4896, 0.6196], ["Zr", 0.9163, 0.9515, 0.5232], ["Mg", 0.5437, 0.8884, 0.8229], ["Zr", 0.2276, 0.0894, 0.4808], ["O", 0.4464, 0.0436, 0.8506], ["Zr", 0.9767, 0.8708, 0.0641], ["O", 0.1629, 0.4743, 0.5553], ["Mg", 0.9617, 0.5082, 0.9612], ["Mg", 0.9847, 0.5825, 0.2703], ["Mg", 0.3984, 0.2815, 0.4195], ["O", 0.9268, 0.9312, 0.3463], ["O", 0.7886, 0.2965, 0.326], ["O", 0.4762, 0.8094, 0.9768], ["O", 0.8527, 0.6683, 0.3484], ["Mg", 0.6156, 0.3673, 0.6145], ["O", 0.6148, 0.0608, 0.3767], ["O", 0.6345, 0.6533, 0.0463], ["O", 0.8489, 0.4185, 0.87], ["Mg", 0.2523, 0.3919, 0.9733], ["O", 0.2192, 0.9476, 0.5769], ["O", 0.4048, 0.1134, 0.4355], ["O", 0.6376, 0.6132, 0.5093], ["Zr", 0.323, 0.824, 0.6577], ["O", 0.1059, 0.0736, 0.9034], ["Mg", 0.4332, 0.4077, 0.7751], ["O", 0.479, 0.77, 0.7187], ["O", 0.6005, 0.9954, 0.6851], ["Mg", 0.1256, 0.008, 0.7399], ["O", 0.2541, 0.8967, 0.7994], ["O", 0.5085, 0.5451, 0.861], ["O", 0.0264, 0.5994, 0.7774], ["Zr", 0.8011, 0.67, 0.5203], ["Mg", 0.1964, 0.5877, 0.8214], ["Mg", 0.3036, 0.8584, 0.9584], ["Mg", 0.7924, 0.8262, 0.306], ["O", 0.9949, 0.3006, 0.6817], ["O", 0.1623, 0.5765, 0.254], ["O", 0.9527, 0.0104, 0.6947], ["Zr", 0.4482, 0.7585, 0.3284], ["O", 0.3977, 0.2826, 0.9216], ["Mg", 0.5282, 0.5031, 0.4548], ["Mg", 0.7721, 0.2823, 0.9315], ["O", 0.3094, 0.0184, 0.0413], ["O", 0.5975, 0.9971, 0.1504], ["Zr", 0.1663, 0.3193, 0.6701], ["Zr", 0.6149, 0.9551, 0.5179], ["O", 0.6835, 0.9325, 0.9267], ["O", 0.2887, 0.6734, 0.9405], ["Zr", 0.6992, 0.5282, 0.8917], ["O", 0.1315, 0.516, 0.9928], ["Mg", 0.3296, 0.5162, 0.2502], ["Mg", 0.0271, 0.0683, 0.3067], ["O", 0.8047, 0.8237, 0.1281], ["O", 0.954, 0.8537, 0.8884], ["O", 0.2256, 0.1624, 0.727], ["O", 0.891, 0.4968, 0.1355], ["O", 0.3693, 0.6721, 0.172], ["Zr", 0.9069, 0.3403, 0.2098], ["O", 0.1954, 0.2421, 0.034], ["Mg", 0.2273, 0.9551, 0.1765], ["O", 0.9916, 0.4259, 0.3476], ["Zr", 0.2905, 0.1237, 0.9081], ["O", 0.0582, 0.0039, 0.15], ["O", 0.9954, 0.6982, 0.1244], ["Zr", 0.5054, 0.3102, 0.055], ["O", 0.8424, 0.6358, 0.9336], ["O", 0.4646, 0.8495, 0.4852], ["O", 0.6842, 0.4785, 0.7246], ["Zr", 0.9033, 0.7249, 0.7846], ["Mg", 0.3137, 0.5578, 0.5561], ["O", 0.2284, 0.2645, 0.5077], ["O", 0.3747, 0.9018, 0.2598], ["Mg", 0.8564, 0.0005, 0.8462], ["O", 0.8836, 0.0309, 0.0166], ["Mg", 0.8573, 0.4165, 0.6976], ["O", 0.2203, 0.0805, 0.2999], ["O", 0.7765, 0.155, 0.8057], ["O", 0.3932, 0.4595, 0.0792], ["O", 0.0406, 0.0842, 0.4779], ["O", 0.2331, 0.676, 0.6505], ["Mg", 0.8649, 0.393, 0.4595], ["Mg", 0.1521, 0.3981, 0.4027], ["Mg", 0.7149, 0.0647, 0.0434], ["Mg", 0.8706, 0.1714, 0.6532], ["O", 0.8987, 0.5276, 0.5648], ["Mg", 0.5718, 0.6228, 0.68], ["O", 0.7504, 0.846, 0.4858], ["O", 0.252, 0.4237, 0.7935], ["Zr", 0.4523, 0.6284, 0.0079], ["O", 0.3951, 0.5949, 0.3972], ["O", 0.607, 0.7841, 0.263], ["O", 0.5585, 0.3386, 0.4496], ["Zr", 0.6244, 0.8409, 0.0756], ["Mg", 0.6944, 0.2088, 0.439], ["O", 0.8878, 0.2555, 0.052], ["O", 0.7767, 0.3035, 0.5762], ["Mg", 0.06, 0.6066, 0.6047], ["O", 0.622, 0.1891, 0.9781], ["O", 0.1682, 0.8287, 0.0722]]}, "run_times": ["r²SCAN and HSE06 on the channel's crystal in our DFT code (8 atoms): 8 s on 16 vCPUs (Intel Xeon).", "melt, quench and vibrations of the glass with PET-MAD, 6 runs (113 atoms): 1,947 to 2,046 s each on 4 vCPUs (AMD EPYC).", "r²SCAN relaxation of the glass in our DFT code, 6 runs (113 atoms): 136 to 338 s each on 16 vCPUs (AMD EPYC, Intel Xeon).", "levels of the glass in our DFT code, once with HSE06 and twice with dielectric-dependent PBE0, 6 runs (113 atoms): 216 to 600 s each on 16 vCPUs (AMD EPYC, Intel Xeon).", "melt and quench of the insulator on the channel with PET-MAD, 10 runs (288 atoms): 755 to 1,910 s each on 16 vCPUs (AMD EPYC, Intel Xeon).", "r²SCAN relaxation of the stack in our DFT code, 10 runs (384 atoms): 189 to 388 s each on 16 vCPUs (AMD EPYC, Intel Xeon)."]}